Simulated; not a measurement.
{"formula": "CuSbF6", "space_group": "P-31c", "property": "band gap", "method": {"name": "HSE06, without phonons or spin–orbit coupling, but for the values that name the coupling", "program": "dft", "known_error": "In our tests on 80 compounds of Cu or Ag, HSE06 missed the measured gap by 0.35 eV on average, and was usually too narrow."}, "notes": ["The change that spin–orbit coupling makes to the gap is from HSE06 made self-consistent with it.", "The remaining notes are on the crystal's structure and ground state.", "r²SCAN puts Cu's and Ag's filled d levels too high, so such a compound's gap is typically 1 to 2 eV too narrow, and can close."], "structure": {"cell": {"a": 5.157, "c": 9.758}, "sites": [["Cu", "2c", "1/3", "2/3", 0.25], ["Sb", "2b", 0, 0, 0], ["F", "12i", 0.0345, 0.3204, 0.1158]], "relaxed_in": "r²SCAN", "starting_structure": "a calculated one from the Alexandria database"}, "values": {"band_gap_eV": 0.86, "gap_type": "direct", "valence_top_at": "Γ", "conduction_bottom_at": "Γ", "least_direct_gap_eV": 0.86, "band_gap_with_spin_orbit_eV": 0.83, "least_direct_gap_with_spin_orbit_eV": 0.83}, "ground_state": {"method": "r²SCAN", "program": "dft", "energy_above_hull_meV_per_atom": 62, "band_gap_eV": 0.0, "band_gap_with_spin_orbit_eV": 0.0, "magnetic_order": "none"}, "notes_on_the_results": {"notes": ["The structure was relaxed as a metal's, since r²SCAN leaves it no gap.", "The remaining notes are on the crystal's structure and ground state.", "Spin–orbit coupling takes the ground state's density of states at the Fermi level from 0.12 to 0.00 per eV per atom."]}, "run_times": {"this_property": ["HSE06 single point with band energies, 2 runs (16 atoms, 75 k-points): 32 s (bands at 3 k-points) and 36 s (bands at 6 k-points) on 16 vCPUs (AMD EPYC).", "HSE06 single point (16 atoms, 75 k-points): 19 s on 16 vCPUs (AMD EPYC).", "HSE06+SOC single point with band energies, 2 runs (16 atoms, 75 k-points): 2.9 min (bands at 2 k-points) and 3.0 min (bands at 3 k-points) on 32 vCPUs (AMD EPYC).", "Together these used 3.5 vCPU-hours."]}}